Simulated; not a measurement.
{"formula": "SrCa7Mn5Ti3O22", "space_group": "P1", "property": "electric field gradients and quadrupole couplings", "method": {"name": "r²SCAN+U (U = 1.7 eV on Mn and 1.4 eV on Ti)", "program": "dft", "known_error": "In our tests on 74 crystals, none a known magnet or with a U, 83 quadrupole couplings lay typically 10% from the measured ones, but small ones can be far off, and in four salts with nearly degenerate d orbitals Fe's Mössbauer splittings were mostly 1.6 to 3 times too large."}, "notes": ["The gradients are for atoms at rest. Vzz is the tensor's principal value of largest size. A coupling is the size of eQVzz/h, for the isotope's tabulated quadrupole moment Q (Stone, IAEA, INDC(NDS)-0833, 2021). A site's number counts its element's sites in the structure's order.", "The gradients are those of the magnetic state, whose order, uneven filling of the orbitals or slight distortion can give a site a gradient or an asymmetry that the structure's symmetry forbids. Where it makes a site's atoms differ, the largest is given. An NQR line leaves out the hyperfine field of that order, which would split it.", "The remaining notes are on the crystal's structure and ground state.", "In our tests on oxides, the gap in r²SCAN with a U missed measured ones by 0.5 eV on average, and was about as often too wide as too narrow.", "r²SCAN+U can choose the wrong magnetic order, or give one to a crystal that really has none."], "caution": "Some of these results are doubtful; see the notes after them.", "structure": {"cell": {"a": 7.619, "b": 7.714, "c": 7.616, "alpha": 89.3, "beta": 89.56, "gamma": 89.99}, "sites": [["Sr", "1a", -0.0004, -0.0119, -0.0072], ["Ca", "1a", 0.0095, 0.9478, 0.5035], ["Ca", "1a", 0.5098, 0.4701, 0.9501], ["Ca", "1a", 0.5206, 0.498, 0.478], ["Ca", "1a", 0.5193, 0.9777, 0.4582], ["Ca", "1a", 0.519, 0.9743, 0.9768], ["Ca", "1a", 0.9714, 0.4613, 0.9707], ["Ca", "1a", 0.9836, 0.4415, 0.5077], ["Mn", "1a", 0.2685, 0.1972, 0.7303], ["Mn", "1a", 0.7537, 0.217, 0.7284], ["Mn", "1a", 0.7569, 0.7128, 0.7325], ["Mn", "1a", 0.7561, 0.2301, 0.2375], ["Mn", "1a", 0.7625, 0.7364, 0.2338], ["Ti", "1a", 0.2516, 0.6914, 0.2327], ["Ti", "1a", 0.2569, 0.2401, 0.2459], ["Ti", "1a", 0.2622, 0.7122, 0.7316], ["O", "1a", 0.0038, 0.6853, 0.6978], ["O", "1a", 0.0043, 0.231, 0.2002], ["O", "1a", 0.0094, 0.2352, 0.7545], ["O", "1a", 0.0433, 0.8064, 0.2515], ["O", "1a", 0.2245, 0.9485, 0.7663], ["O", "1a", 0.2261, 0.6351, 0.9908], ["O", "1a", 0.2313, 0.4675, 0.3159], ["O", "1a", 0.2438, 0.1135, 0.4458], ["O", "1a", 0.3022, 0.7398, 0.4922], ["O", "1a", 0.2993, 0.1775, 0.0176], ["O", "1a", 0.3063, 0.4392, 0.7036], ["O", "1a", 0.4807, 0.7554, 0.1975], ["O", "1a", 0.5127, 0.7386, 0.779], ["O", "1a", 0.5146, 0.2601, 0.2812], ["O", "1a", 0.5207, 0.1403, 0.7134], ["O", "1a", 0.7212, 0.4642, 0.703], ["O", "1a", 0.7258, 0.2491, 0.9836], ["O", "1a", 0.7326, 0.7638, 0.4854], ["O", "1a", 0.7283, 0.9908, 0.2042], ["O", "1a", 0.7825, 0.4853, 0.268], ["O", "1a", 0.7934, 0.7149, 0.9833], ["O", "1a", 0.7999, 0.1782, 0.4849]], "relaxed_in": "r²SCAN+U (U = 1.7 eV on Mn and 1.4 eV on Ti)", "starting_structure": "a calculated one from the Alexandria database"}, "values": {"sites": {"Sr": {"Vzz_1e21_V_per_m2": 10.5, "asymmetry": 0.92, "isotope": "87Sr", "quadrupole_coupling_size_MHz": 77.4, "highest_NQR_line_MHz": 12.0}, "Ca1": {"Vzz_1e21_V_per_m2": -2.35, "asymmetry": 0.72, "isotope": "43Ca", "quadrupole_coupling_size_MHz": 2.31, "highest_NQR_line_MHz": 0.468}, "Ca2": {"Vzz_1e21_V_per_m2": -3.91, "asymmetry": 0.41, "isotope": "43Ca", "quadrupole_coupling_size_MHz": 3.85, "highest_NQR_line_MHz": 0.811}, "Ca3": {"Vzz_1e21_V_per_m2": 2.69, "asymmetry": 0.21, "isotope": "43Ca", "quadrupole_coupling_size_MHz": 2.65, "highest_NQR_line_MHz": 0.565}, "Ca4": {"Vzz_1e21_V_per_m2": -3.71, "asymmetry": 0.49, "isotope": "43Ca", "quadrupole_coupling_size_MHz": 3.66, "highest_NQR_line_MHz": 0.765}, "Ca5": {"Vzz_1e21_V_per_m2": 4.35, "asymmetry": 0.78, "isotope": "43Ca", "quadrupole_coupling_size_MHz": 4.29, "highest_NQR_line_MHz": 0.861}, "Ca6": {"Vzz_1e21_V_per_m2": -3.17, "asymmetry": 0.57, "isotope": "43Ca", "quadrupole_coupling_size_MHz": 3.13, "highest_NQR_line_MHz": 0.647}, "Ca7": {"Vzz_1e21_V_per_m2": 2.22, "asymmetry": 0.41, "isotope": "43Ca", "quadrupole_coupling_size_MHz": 2.19, "highest_NQR_line_MHz": 0.46}, "Mn1": {"Vzz_1e21_V_per_m2": -2.23, "asymmetry": 0.1, "Vzz_axis": "along c", "isotope": "55Mn", "quadrupole_coupling_size_MHz": 17.8, "highest_NQR_line_MHz": 5.34}, "Mn2": {"Vzz_1e21_V_per_m2": -3.64, "asymmetry": 0.5, "Vzz_axis": "at 67° to its shortest bond (to O)", "isotope": "55Mn", "quadrupole_coupling_size_MHz": 29.1, "highest_NQR_line_MHz": 8.34}, "Mn3": {"Vzz_1e21_V_per_m2": -2.79, "asymmetry": 0.41, "Vzz_axis": "towards a neighbouring O", "isotope": "55Mn", "quadrupole_coupling_size_MHz": 22.3, "highest_NQR_line_MHz": 6.49}, "Mn4": {"Vzz_1e21_V_per_m2": 2.58, "asymmetry": 0.88, "Vzz_axis": "towards a neighbouring O", "isotope": "55Mn", "quadrupole_coupling_size_MHz": 20.6, "highest_NQR_line_MHz": 5.56}, "Mn5": {"Vzz_1e21_V_per_m2": 4.01, "asymmetry": 0.85, "Vzz_axis": "along c (towards a neighbouring O)", "isotope": "55Mn", "quadrupole_coupling_size_MHz": 32.0, "highest_NQR_line_MHz": 8.67}, "Ti1": {"Vzz_1e21_V_per_m2": -6.38, "asymmetry": 0.83, "isotope": "49Ti", "quadrupole_coupling_size_MHz": 38.1, "highest_NQR_line_MHz": 7.57}, "Ti2": {"Vzz_1e21_V_per_m2": -6.63, "asymmetry": 0.48, "isotope": "49Ti", "quadrupole_coupling_size_MHz": 39.6, "highest_NQR_line_MHz": 8.28}, "Ti3": {"Vzz_1e21_V_per_m2": -2.43, "asymmetry": 0.54, "isotope": "49Ti", "quadrupole_coupling_size_MHz": 14.5, "highest_NQR_line_MHz": 3.02}, "O1": {"Vzz_1e21_V_per_m2": 5.82, "asymmetry": 0.41, "isotope": "17O", "quadrupole_coupling_size_MHz": 3.6, "highest_NQR_line_MHz": 1.05}, "O2": {"Vzz_1e21_V_per_m2": 6.54, "asymmetry": 0.21, "isotope": "17O", "quadrupole_coupling_size_MHz": 4.05, "highest_NQR_line_MHz": 1.2}, "O3": {"Vzz_1e21_V_per_m2": 8.15, "asymmetry": 0.21, "isotope": "17O", "quadrupole_coupling_size_MHz": 5.04, "highest_NQR_line_MHz": 1.5}, "O4": {"Vzz_1e21_V_per_m2": 4.12, "asymmetry": 0.32, "isotope": "17O", "quadrupole_coupling_size_MHz": 2.55, "highest_NQR_line_MHz": 0.751}, "O5": {"Vzz_1e21_V_per_m2": 5.11, "asymmetry": 0.44, "isotope": "17O", "quadrupole_coupling_size_MHz": 3.16, "highest_NQR_line_MHz": 0.916}, "O6": {"Vzz_1e21_V_per_m2": 2.01, "asymmetry": 0.99, "isotope": "17O", "quadrupole_coupling_size_MHz": 1.25, "highest_NQR_line_MHz": 0.33}, "O7": {"Vzz_1e21_V_per_m2": 2.06, "asymmetry": 0.88, "isotope": "17O", "quadrupole_coupling_size_MHz": 1.28, "highest_NQR_line_MHz": 0.345}, "O8": {"Vzz_1e21_V_per_m2": 4.15, "asymmetry": 0.34, "isotope": "17O", "quadrupole_coupling_size_MHz": 2.57, "highest_NQR_line_MHz": 0.754}, "O9": {"Vzz_1e21_V_per_m2": 1.94, "asymmetry": 0.62, "isotope": "17O", "quadrupole_coupling_size_MHz": 1.2, "highest_NQR_line_MHz": 0.338}, "O10": {"Vzz_1e21_V_per_m2": 3.7, "asymmetry": 0.66, "isotope": "17O", "quadrupole_coupling_size_MHz": 2.29, "highest_NQR_line_MHz": 0.641}, "O11": {"Vzz_1e21_V_per_m2": 6.74, "asymmetry": 0.27, "isotope": "17O", "quadrupole_coupling_size_MHz": 4.17, "highest_NQR_line_MHz": 1.23}, "O12": {"Vzz_1e21_V_per_m2": 4.19, "asymmetry": 0.66, "isotope": "17O", "quadrupole_coupling_size_MHz": 2.6, "highest_NQR_line_MHz": 0.726}, "O13": {"Vzz_1e21_V_per_m2": 5.91, "asymmetry": 0.34, "isotope": "17O", "quadrupole_coupling_size_MHz": 3.66, "highest_NQR_line_MHz": 1.07}, "O14": {"Vzz_1e21_V_per_m2": 6.61, "asymmetry": 0.3, "isotope": "17O", "quadrupole_coupling_size_MHz": 4.09, "highest_NQR_line_MHz": 1.21}, "O15": {"Vzz_1e21_V_per_m2": 8.2, "asymmetry": 0.44, "isotope": "17O", "quadrupole_coupling_size_MHz": 5.07, "highest_NQR_line_MHz": 1.47}, "O16": {"Vzz_1e21_V_per_m2": 5.0, "asymmetry": 0.06, "isotope": "17O", "quadrupole_coupling_size_MHz": 3.09, "highest_NQR_line_MHz": 0.928}, "O17": {"Vzz_1e21_V_per_m2": 9.82, "asymmetry": 0.28, "isotope": "17O", "quadrupole_coupling_size_MHz": 6.08, "highest_NQR_line_MHz": 1.8}, "O18": {"Vzz_1e21_V_per_m2": 8.7, "asymmetry": 0.23, "isotope": "17O", "quadrupole_coupling_size_MHz": 5.38, "highest_NQR_line_MHz": 1.6}, "O19": {"Vzz_1e21_V_per_m2": 10.8, "asymmetry": 0.07, "isotope": "17O", "quadrupole_coupling_size_MHz": 6.71, "highest_NQR_line_MHz": 2.01}, "O20": {"Vzz_1e21_V_per_m2": 9.14, "asymmetry": 0.12, "isotope": "17O", "quadrupole_coupling_size_MHz": 5.66, "highest_NQR_line_MHz": 1.69}, "O21": {"Vzz_1e21_V_per_m2": 8.59, "asymmetry": 0.38, "isotope": "17O", "quadrupole_coupling_size_MHz": 5.32, "highest_NQR_line_MHz": 1.55}, "O22": {"Vzz_1e21_V_per_m2": 9.64, "asymmetry": 0.23, "isotope": "17O", "quadrupole_coupling_size_MHz": 5.97, "highest_NQR_line_MHz": 1.77}}}, "ground_state": {"method": "r²SCAN+U", "program": "dft", "energy_above_hull_meV_per_atom": 94, "magnetic_order": "ferrimagnetic"}, "notes_on_the_results": {"notes": ["By Löwdin's projections, Mn2's d orbitals hold 5.11 electrons, and dxy + dx²−y² − (dxz + dyz)/2 − dz² is −0.34, with z along the axis of Vzz; Mn3's d orbitals hold 5.11 electrons, and dxy + dx²−y² − (dxz + dyz)/2 − dz² is −0.42, with z along the axis of Vzz; Mn5's d orbitals hold 5.03 electrons, and dxy + dx²−y² − (dxz + dyz)/2 − dz² is +0.30, with z along the axis of Vzz. These counts move charge from anions to cations, so they compare only between sites with like neighbours, and to about 0.03 electron. A positive imbalance makes Vzz more positive, but uneven p orbitals, which aren't counted, often outweigh it.", "Where the asymmetry is near 1, Vzz's sign and axis say little.", "The remaining notes are on the crystal's structure and ground state.", "Against the structure on which the magnetic orders were first compared, the lowest one's relaxation strains the crystal by up to 1.3% and shifts atoms by up to 0.09 Å.", "The electrons with a U may settle in several states, and this is the lowest that a search found in this cell."]}, "run_times": {"this_property": ["r²SCAN+U single point with electric field gradients (38 atoms, 96 k-points, spin-polarised): 3.7 min on 16 vCPUs (AMD EPYC).", "r²SCAN+U single point (38 atoms, 96 k-points, spin-polarised): 5.0 min on 16 vCPUs (AMD EPYC).", "Together these used 2.3 vCPU-hours."]}}